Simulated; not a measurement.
{"formula": "Se2S", "space_group": "P1", "property": "dielectric response", "method": {"name": "r²SCAN perturbation theory for the field, and r²SCAN+rVV10 finite displacements for the vibrations, at 0 K", "program": "dft", "known_error": "In our tests against measurements, in r²SCAN, electronic permittivities of main-group and closed-shell compounds were typically 4% too high (65 crystals), and static ones under 20 were 4% off (85, mostly measured at room temperature)."}, "notes": ["In our tests on crystals that have gaps under 1.5 eV and no Pb or Bi, the electronic permittivity was up to 40% off.", "The indices and the reflectance, at normal incidence, hold well below the gap and above the vibrations, and the polarisability is by Clausius and Mossotti's relation. A single permittivity is a mean over directions, and the single index and the reflectance follow from the mean electronic permittivity. The principal indices are listed lowest first, and the birefringence is their spread.", "Tensors have x along a and y in the plane of a and b, and a Born tensor is that of the atom at its site's listed position, with a row for each direction of the field. An element's sites are numbered in the structure's order.", "The listed frequencies are harmonic, at Γ and transverse, with each degenerate set given once. Stability away from Γ wasn't calculated.", "The static permittivity is for a cell that keeps its shape, so it leaves out any part from a piezoelectric strain.", "The remaining notes are on the crystal's structure and ground state.", "The gap in r²SCAN+rVV10 is typically 20 to 30% too narrow, by our tests."], "caution": "Some of these results are doubtful; see the notes after them.", "values": {"static_permittivity": 6.06, "electronic_permittivity": 5.99, "ionic_permittivity": 0.07, "refractive_index": 2.45, "principal_refractive_indices": [2.099, 2.279, 2.892], "birefringence": 0.793, "reflectance_below_the_gap": 0.176, "electronic_polarisability_Å3_per_formula_unit": 13.1, "static_permittivity_tensor": [[6.69, -0.14, -1.97], [-0.14, 5.29, 0.13], [-1.97, 0.13, 6.21]], "electronic_permittivity_tensor": [[6.57, -0.15, -1.96], [-0.15, 5.21, 0.15], [-1.96, 0.15, 6.18]], "born_charges_e": [{"site": "Se1", "mean": 0.2, "tensor": [[-0.11, -0.18, 0.09], [0.13, 0.34, -0.36], [-0.09, 0, 0.38]]}, {"site": "Se2", "mean": -0.04, "tensor": [[0.14, 0.24, 0.12], [0.39, -0.19, -0.13], [0.06, 0.02, -0.09]]}, {"site": "Se3", "mean": 0.24, "tensor": [[0.46, -0.12, -0.05], [-0.19, 0.29, -0.01], [0.09, -0.14, -0.04]]}, {"site": "Se4", "mean": 0.03, "tensor": [[0.01, -0.19, -0.29], [-0.36, -0.14, -0.22], [-0.03, 0.06, 0.21]]}, {"site": "S1", "mean": -0.24, "tensor": [[-0.26, -0.02, -0.11], [0.18, -0.18, 0.31], [-0.09, 0.01, -0.29]]}, {"site": "S2", "mean": -0.18, "tensor": [[-0.25, 0.26, 0.24], [-0.15, -0.13, 0.41], [0.06, 0.04, -0.17]]}], "infrared_active_frequencies_cm-1": [41, 45, 56, 94, 102, 117, 131, 152, 196, 228, 255, 314, 351, 356, 377], "permittivity_that_each_adds": [0.0, 0.01, 0.01, 0.0, 0.0, 0.01, 0.0, 0.0, 0.01, 0.0, 0.01, 0.01, 0.0, 0.01, 0.0], "other_optical_frequencies_cm-1": [], "highest_polar_longitudinal_frequency_cm-1": 377}, "structure": {"cell": {"a": 5.68, "b": 5.726, "c": 5.584, "alpha": 81.74, "beta": 88.68, "gamma": 78.94}, "sites": [["Se", "1a", 0, 0, 0], ["Se", "1a", 0.0288, 0.5848, 0.1151], ["Se", "1a", 0.4522, 1.001, 0.5598], ["Se", "1a", 0.631, 0.5391, 0.1909], ["S", "1a", 0.0604, 0.0471, 0.6067], ["S", "1a", 0.5773, 0.6106, 0.5678]], "relaxed_in": "r²SCAN+rVV10", "starting_structure": "a calculated one from the Alexandria database"}, "ground_state": {"method": "r²SCAN+rVV10", "program": "dft", "energy_above_hull_meV_per_atom": 59, "magnetic_order": "none"}, "notes_on_the_results": {"notes": ["The least direct gap is only 1.49 eV in r²SCAN+rVV10, whose gaps are usually too narrow, so the electronic permittivity and the figures that grow with it may be too large. In our tests r²SCAN's ε∞ was 7% above measurement in GaAs, but 29% in Cu₂O, whose band edge has d states.", "Of the 0.07 that the ions add to the mean permittivity, 0.01 comes from the vibration at 356 cm⁻¹ (kinetic energy 69% S and 31% Se), 0.01 from that at 45 cm⁻¹ (86% Se and 14% S) and 0.01 from that at 117 cm⁻¹ (76% Se and 24% S). The polar vibrations' mean frequency, weighted by what each adds and taken over inverse squares, is 92 cm⁻¹. That leaves out those under 45 cm⁻¹, which together add under 0.01.", "The lowest optical vibration's kinetic energy is 79% Se and 21% S, and the highest one's 78% S and 22% Se.", "The remaining notes are on the crystal's structure and ground state.", "The crystal's relaxation moved far from the starting structure.", "Another structure of this formula, one built by analogy with a form of TeSe₂, in space group C2, lies 24 meV per atom below the crystal."]}, "run_times": {"this_property": ["r²SCAN+rVV10 finite-difference Γ-point phonons with their ground state (6 atoms, 144 k-points): 92 s on 16 vCPUs (AMD EPYC).", "r²SCAN DFPT permittivity and Born charges with their ground state (6 atoms, 144 k-points, further k-points of its own for the field's response): 60 s on 16 vCPUs (AMD EPYC).", "Together these used 41 vCPU-minutes."]}}